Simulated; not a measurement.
{"formula": "Cs3NaAg2As2", "space_group": "Pm", "property": "refractive index and optical absorption", "method": {"name": "r²SCAN+rVV10 by independent particles, moved to HSE06's gap, without excitons, local fields, phonons or spin–orbit coupling", "program": "dft", "known_error": "In our tests on 54 crystals with direct gaps over 1.2 eV, it missed the refractive index measured below the gap by 3% on average, while Abbe numbers were about a quarter too high, and absorption near the edge was often only half the measured."}, "notes": ["The onsets share the error of HSE06's gap. In our tests on 80 compounds of Cu or Ag, HSE06 missed the measured gap by 0.35 eV on average, and was usually too narrow.", "The remaining notes are on the crystal's structure and ground state.", "The gap in r²SCAN+rVV10 is typically 20 to 30% too narrow, by our tests."], "caution": "Some of these results are doubtful; see the notes after them.", "structure": {"cell": {"a": 6.797, "b": 6.007, "c": 6.752, "beta": 102.89}, "sites": [["Cs", "1a", 0, 0, 0], ["Cs", "1a", 0.3332, 0, 0.642], ["Cs", "1b", 0.628, 0.5, 0.9103], ["Na", "1b", 0.352, 0.5, 0.3173], ["Ag", "2c", 0.7926, 0.2443, 0.434], ["As", "1a", 0.5326, 0, 0.2014], ["As", "1b", 0.0629, 0.5, 0.6246]], "relaxed_in": "r²SCAN+rVV10", "starting_structure": "a calculated one from the Open Quantum Materials Database"}, "values": {"refractive_index_at_long_wavelengths": 2.67, "electronic_permittivity": 7.12, "refractive_index_at_589_nm": 3.38, "refractive_index_at_589_nm_by_polarisation": {"at 34° from a": 2.9, "along b": 3.64, "at 47° from c": 3.58}, "birefringence_at_long_wavelengths": 0.402, "birefringence_at_589_nm": 0.739, "abbe_number": null, "onset_of_direct_absorption_at_1_per_μm_eV": 1.65, "onset_above_band_gap_eV": 0.2, "onset_of_direct_absorption_at_10_per_μm_eV": 2.08, "direct_absorption_at_589_nm_per_μm": 11, "efficiency_of_an_ideal_solar_cell_0.5_μm_thick_by_direct_absorption_percent": 26.3}, "ground_state": {"method": "r²SCAN+rVV10", "program": "dft", "energy_above_hull_meV_per_atom": 51, "magnetic_order": "none"}, "notes_on_the_results": {"notes": ["Every transition is moved up by 0.32 eV, which makes the least direct gap 1.52 eV, as in HSE06. The band gap in HSE06 is 1.45 eV, and without phonons nothing is absorbed between the two.", "The transition across r²SCAN+rVV10's least direct gap, at Γ, is weak: its Kane energy 2|p|²/m is 0.09 eV, as a mean over polarisations. The first transition at that point whose mean Kane energy is 1 eV or more lies 0.56 eV higher.", "Some polarisation reaches 1 per μm at 1.58 eV, and at 1.78 eV all of them do, a spread of 0.20 eV. The first polarisation lies along b and the last at 31° from c, 90° apart.", "Up to 9 eV, the mean ε₂, smoothed by 0.1 eV, has a peak of 9.8 at 2.8 eV.", "Light of 589 nm lies above the direct gap, so the index there is the real part of a complex one, which we haven't tested and which can change fast with the wavelength. The mean index rises by 0.2426 from 656 to 486 nm, for an Abbe number of 9.8, which doesn't count, since the crystal absorbs at or near those wavelengths.", "Sunlight (AM1.5G) offers 30.9 mA/cm² above the band gap of 1.45 eV, of which a film 500 nm thick on a mirror, with no reflection at its front, absorbs 25.0 by direct transitions. With only the radiative loss of a perfect absorber with that gap, a film's efficiency would be 26.3%."]}, "run_times": {"this_property": ["HSE06 single point with band energies (8 atoms, 75 k-points, bands at 8 k-points): 41 s on 16 vCPUs (Intel Xeon).", "r²SCAN+rVV10 single point with independent-particle optics (8 atoms, 64 k-points, 99 bands, k·p interpolation between the k-points): 90 s on 4 vCPUs (Intel Xeon).", "r²SCAN+rVV10 single point with independent-particle optics (8 atoms, 64 k-points, 1 k-point for the optics, 14 empty bands): 31 s on 4 vCPUs (AMD EPYC).", "Together these used 19 vCPU-minutes."]}}